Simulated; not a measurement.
{"formula": "BaPtSn4", "space_group": "Cmcm", "property": "Mössbauer parameters", "of": {"nucleus": "119Sn"}, "method": {"name": "r²SCAN", "program": "dft", "known_error": "In our tests its isomer shifts missed 27 measured ones by 0.12 mm/s on average, and its splittings were typically a quarter off, and too large for tin(II)."}, "notes": ["The parameters are for atoms at rest. Velocities are for the γ ray of 23.87 keV. The splitting has the sign of eQVzz, for the excited level's tabulated quadrupole moment Q of −132 mb (Stone, IAEA, INDC(NDS)-0833, 2021). A site's number counts its element's sites in the structure's order.", "The isomer shift is against CaSnO₃ or SnO₂, from the density at the nucleus by a straight line that is fitted to the measured shifts of 27 sites. How well it ranks similar crystals hasn't been tested.", "Spin–orbit coupling is left out, which can move the gradients at and beside Pt and Sn. In our tests it moved some heavy elements' by next to nothing, and Bi's in Bi₂Se₃ by over half.", "Where the asymmetry is near 1, the signs and Vzz's axis say little.", "The remaining notes are on the crystal's structure and ground state.", "r²SCAN puts grey tin, the reference for Sn, about 0.1 eV per atom too far below white tin, the metal (against the real difference in Mehl et al., arXiv:2010.07168). So a metal's formation energy can be about 0.1 eV too high for each Sn atom, as our fit to measured intermetallics also finds, with a wide scatter. That changes its energy above the hull only where elemental Sn is a competing phase."], "values": {"sites": {"Sn1": {"isomer_shift_mm_per_s": 2.57, "quadrupole_splitting_mm_per_s": -0.79, "Vzz_1e21_V_per_m2": 9.37, "asymmetry": 0.31, "Vzz_axis": "at 46° to its shortest bond (to Sn)"}, "Sn2": {"isomer_shift_mm_per_s": 2.53, "quadrupole_splitting_mm_per_s": -1.12, "Vzz_1e21_V_per_m2": 11.9, "asymmetry": 0.92, "Vzz_axis": "along a"}, "Sn3": {"isomer_shift_mm_per_s": 2.27, "quadrupole_splitting_mm_per_s": -0.72, "Vzz_1e21_V_per_m2": 8.64, "asymmetry": 0.13, "Vzz_axis": "at 89° to its shortest bond (to Pt)"}}, "mean_isomer_shift_mm_per_s": 2.41}, "structure": {"cell": {"a": 4.643, "b": 18.679, "c": 7.409}, "sites": [["Ba", "4c", 0, 0.383, 0.25], ["Pt", "4c", 0, 0.7113, 0.25], ["Sn", "4a", 0, 0, 0], ["Sn", "4c", 0, 0.5677, 0.25], ["Sn", "8f", 0, 0.1906, 0.0411]], "relaxed_in": "r²SCAN", "starting_structure": "a calculated one from the Alexandria database"}, "ground_state": {"method": "r²SCAN", "program": "dft", "energy_above_hull_meV_per_atom": 92, "magnetic_order": "none"}, "notes_on_the_results": {"notes": ["At Sn2, a coarser mesh of k-points changes the quadrupole splitting by 0.05 mm/s.", "By Löwdin's projections, Sn1's valence shell holds 1.55 s and 2.47 p electrons, of which the p orbital along the axis of Vzz holds 0.75 electrons, and the two across it 0.86 each on average; Sn2's valence shell holds 1.56 s and 2.40 p electrons, of which the p orbital along the axis of Vzz holds 0.72 electrons, and the two across it 0.84 each on average; Sn3's valence shell holds 1.48 s and 2.56 p electrons, of which the p orbital along the axis of Vzz holds 0.79 electrons, and the two across it 0.89 each on average. These counts move charge from anions to cations, so they compare only between sites with like neighbours, and to about 0.03 electron. In our tests an imbalance of under 0.2 electron followed the gradient poorly. In a few test crystals an s electron was worth about +3.6 mm/s of shift, and a p electron −0.4."]}, "run_times": {"this_property": ["r²SCAN single point with electric field gradients, 2 runs (12 atoms): 13 s (360 k-points) and 20 s (756 k-points) on 16 vCPUs (AMD EPYC).", "r²SCAN single point (12 atoms, 360 k-points): 20 s on 16 vCPUs (AMD EPYC).", "Together these used 14 vCPU-minutes."]}}